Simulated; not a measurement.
{"formula": "Y3PtSn3", "space_group": "C2/m", "property": "Bader charges", "method": {"name": "r²SCAN, with Bader's analysis of the density", "program": "our DFT code", "known_error": "In our tests on over 100 crystals, our DFT code's and VASP's mean charges of an element differed by 0.01 e in the median, and by about 0.3 e at most, in perchlorates, where our DFT code's match a calculation with all the electrons."}, "notes": ["Sites are numbered by element in the order of the structure's list, and are given only where an element's atoms differ by 0.05 e or more.", "A Bader charge is not an oxidation state: in a salt it's usually smaller, and in an alloy it also counts how the atoms share the space.", "Our own script averages the atoms' charges, and gives any maximum of the density on a bond between two like atoms of a non-metal or metalloid to those atoms.", "Electrons between the atoms, as in an electride, count as an atom's unless the density has a maximum there.", "The values leave out spin–orbit coupling."], "structure": {"cell": {"a": 11.121, "b": 4.505, "c": 14.937, "beta": 109.59}, "sites": [["Y", "4i", 0.0235, 0, 0.3791], ["Y", "4i", 0.0974, 0, 0.9232], ["Y", "4i", 0.2384, 0, 0.2356], ["Pt", "4i", 0.2546, 0, 0.6177], ["Sn", "4i", 0.3553, 0, 0.465], ["Sn", "4i", 0.3703, 0, 0.9237], ["Sn", "4i", 0.4782, 0, 0.7667]], "relaxed_in": "r²SCAN", "starting_structure": "a calculated one from the Alexandria database"}, "values": {"mean_charges_e": {"Y": 1.6, "Pt": -1.76, "Sn": -1.02}, "charges_of_unlike_sites_e": {"Y1": 1.66, "Y2": 1.51, "Y3": 1.64, "Sn1": -0.21, "Sn2": -1.53, "Sn3": -1.32}, "mean_basin_volumes_Å3": {"Y": 17.4, "Pt": 28.4, "Sn": 31.9}}, "ground_state": {"method": "r²SCAN", "program": "our DFT code", "energy_above_hull_meV_per_atom": 27, "magnetic_order": "none"}, "run_times": {"this_property": ["Our DFT code, r²SCAN single point with Bader charges (14 atoms, 288 k-points): 13 s on 16 vCPUs (AMD EPYC)."]}}